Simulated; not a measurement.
{"formula": "ZnCrO4", "space_group": "Cmcm", "property": "large polarons", "method": {"name": "r²SCAN, by Fröhlich's model and Feynman's solution of it, from the band masses, the Born charges and the vibrations at Γ", "program": "dft", "known_error": "In our tests on six simple semiconductors and halides, the electrons' coupling lay within 20% of the value that follows from measurements in five (listed by Devreese, arXiv:cond-mat/0004497) and was half of it in CuCl (whose measured phonon we took from memory), and holes, edges of d or f bands and compounds of Pb, Bi or Po weren't tested."}, "notes": ["Masses are in electron masses, at the polar phonons' energy from each band edge, and α is the Fröhlich coupling. The model leaves out short-range forces, which can trap a carrier whatever its α.", "Here k is in the reciprocal vectors of the cell that is given.", "The remaining notes are on the crystal's structure and ground state.", "The gap in r²SCAN is typically 20 to 30% too narrow, by our tests."], "values": {"electron_frohlich_coupling": 3.34, "electron_polaron_binding_meV": 182, "electron_polaron_mass_m_e": 5.2, "hole_frohlich_coupling": 2.58, "hole_polaron_binding_meV": 138, "hole_polaron_mass_m_e": 2.4, "mean_longitudinal_polar_phonon_meV": 52}, "structure": {"cell": {"a": 5.503, "b": 8.281, "c": 6.279}, "sites": [["Zn", "4a", 0, 0, 0], ["Cr", "4c", 0, 0.3587, 0.25], ["O", "8f", 0, 0.2461, 0.0412], ["O", "8g", 0.2481, 0.974, 0.25]], "relaxed_in": "r²SCAN", "starting_structure": "a calculated one from the Materials Project"}, "ground_state": {"method": "r²SCAN", "program": "dft", "energy_above_hull_meV_per_atom": 0, "magnetic_order": "none"}, "notes_on_the_results": {"notes": ["ε∞ is 4.42 and ε₀ is 10.1, and 1/ε∞ − 1/ε₀, as a mean over directions, is 0.125. The longitudinal polar modes that screen most lie between 26 and 126 meV. One mean stands for them only roughly.", "Electrons, at the zone-boundary point k = (0, 1, 0): the conductivity mass is 2.1, and α uses ⟨√m⟩² = 2.4. Summed over the polar modes, α is 3.34, and with a mean phonon of 52 meV the length √(ħ/2mω) is 5.5 Å. The polaron is bound by 182 meV, and its mass is 5.2. With the band's anisotropy, the coupling is taken to add to the polaron's mass as α = 3.85 would in a round band. By direction and band, the masses run from about 1.3 to 6.6 or more, so one mass stands for them only roughly. So heavy a carrier, with so short a length, may really be a small polaron, which this model doesn't describe. Another valley at Γ, 0.09 eV further from the gap, is left out.", "Holes, at the zone-boundary point k = (0, 1, 0): the conductivity mass is 1.5, and α uses ⟨√m⟩² = 1.5. Summed over the polar modes, α is 2.58, and with a mean phonon of 52 meV the length √(ħ/2mω) is 7.1 Å. The polaron is bound by 138 meV, and its mass is 2.4."]}, "run_times": {"this_property": ["r²SCAN DFPT Γ-point phonons, permittivity and Born charges with their ground state (12 atoms, 128 k-points, further k-points of its own for the field's response): 3.3 min on 4 vCPUs (AMD EPYC 7R43).", "r²SCAN single point with band energies, 4 runs (12 atoms, 60 k-points): from 6 s (bands at 4 k-points) to 10 s (bands at 56 k-points) on 4 vCPUs (AMD EPYC), summing to 31 s.", "Together these used 15 vCPU-minutes."]}}